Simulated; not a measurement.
{"formula": "VO2F", "space_group": "Cc", "property": "Bader charges", "method": {"name": "r²SCAN, with Bader's analysis of the density", "program": "our DFT code", "known_error": "In our tests on over 100 crystals, our DFT code's and VASP's mean charges of an element differed by 0.01 e in the median, and by about 0.3 e at most, in perchlorates, where our DFT code's match a calculation with all the electrons."}, "notes": ["Sites are numbered by element in the order of the structure's list, and are given only where an element's atoms differ by 0.05 e or more.", "A Bader charge is not an oxidation state: in a salt it's usually smaller, and in an alloy it also counts how the atoms share the space.", "Our own script averages the atoms' charges, and gives any maximum of the density on a bond between two like atoms of a non-metal or metalloid to those atoms.", "The remaining notes are on the crystal's structure and ground state.", "In our tests on thirteen oxides of pentavalent V, the gap in r²SCAN was from 13% narrower than the measured one to 30% wider, and more often wider."], "caution": "The crystal's structure or ground state is in some doubt; see the notes after the results.", "structure": {"cell": {"a": 17.428, "b": 5.133, "c": 7.384, "beta": 115.52}, "sites": [["V", "4a", 0, 0.0055, 0], ["V", "4a", 0.1668, 0.4562, 0.1582], ["V", "4a", 0.3336, 0.0397, 0.8312], ["O", "4a", 0.0091, 0.0838, 0.2179], ["O", "4a", 0.0957, 0.2394, 0.0161], ["O", "4a", 0.1716, 0.4098, 0.3778], ["O", "4a", 0.2543, 0.244, 0.7541], ["O", "4a", 0.3416, 0.0632, 0.5482], ["O", "4a", 0.422, 0.2781, 0.9224], ["F", "4a", 0.089, 0.2559, 0.5936], ["F", "4a", 0.2644, 0.2666, 0.185], ["F", "4a", 0.4322, 0.2272, 0.3511]], "relaxed_in": "r²SCAN", "starting_structure": "a calculated one from the Materials Project"}, "values": {"mean_charges_e": {"V": 2.37, "O": -0.85, "F": -0.68}, "charges_of_unlike_sites_e": {"O1": -0.78, "O2": -0.88, "O3": -0.8, "O4": -0.86, "O5": -0.86, "O6": -0.91}, "mean_basin_volumes_Å3": {"V": 6.5, "O": 14.6, "F": 13.3}}, "ground_state": {"method": "r²SCAN", "program": "our DFT code", "energy_above_hull_meV_per_atom": 32, "magnetic_order": "none"}, "notes_on_the_results": {"notes": ["The remaining notes are on the crystal's structure and ground state.", "Another structure of this formula, one from the Materials Project in space group Cc too but with its atoms arranged differently, lies 29 meV per atom below the crystal."]}, "run_times": {"this_property": ["Our DFT code, r²SCAN single point with Bader charges (24 atoms, 135 k-points): 26 s on 16 vCPUs (Intel Xeon)."]}}